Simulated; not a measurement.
{"formula": "NaGe3P3", "space_group": "Pmc2_1", "property": "relaxed structure and ground state", "method": {"name": "AM05", "program": "VASP 6.6.1", "in_general": "The crystal is relaxed with density functional theory in VASP, a plane-wave PAW code, using AM05, a GGA functional, with spin. DFT starts from a learned potential's guess (PET-MAD or PET-OMat) where that lies near the starting structure, and from the starting structure too where the guess goes far. A few collinear magnetic orders are tried wherever a moment survives, and the relaxation keeps the starting symmetry unless such an order lowers it. All this is at 0 K, for perfectly ordered crystals, without zero-point energy, spin–orbit coupling, a Hubbard U or long-range dispersion forces. VASP gives the energies, forces and stresses, and our own optimiser moves the atoms and the cell, with the stress corrected for the finite cutoff."}, "values": {"volume_Å3_per_atom": 22.74, "density_g_per_cm3": 3.48, "formation_energy_eV_per_atom": -0.173, "band_gap_eV": 1.13, "least_direct_gap_eV": 1.45, "magnetic_order": "none"}, "structure": {"cell": {"a": 3.614, "b": 8.464, "c": 10.405}, "sites": [["Na", "2a", 0, 0.1277, 0], ["Ge", "2a", 0, 0.2115, 0.2846], ["Ge", "2a", 0, 0.5001, 0.8533], ["Ge", "2b", 0.5, 0.3211, 0.5864], ["P", "2a", 0, 0.2724, 0.7224], ["P", "2b", 0.5, 0.1354, 0.4224], ["P", "2b", 0.5, 0.4304, 0.9904]], "relaxed_in": "AM05", "starting_structure": "a measured one from the Crystallography Open Database", "before_relaxation": {"space_group": "Pmc2_1", "cell": {"a": 3.628, "b": 8.407, "c": 10.332}, "sites": [["Na", "2a", 0, 0.13, 0], ["Ge", "2a", 0, 0.2058, 0.277], ["Ge", "2a", 0, 0.4969, 0.8549], ["Ge", "2b", 0.5, 0.3148, 0.588], ["P", "2a", 0, 0.2654, 0.7242], ["P", "2b", 0.5, 0.1288, 0.423], ["P", "2b", 0.5, 0.4323, 0.9948]]}}, "measured": ["Measured at 93 K: a = 3.628 Å, b = 8.407 Å and c = 10.332 Å (Feng et al., Dalton Transactions, 2011; COD 7017702). The relaxed volume is 1.0% larger. In the measured cell, the relaxed fractional coordinates put every atom within 0.10 Å of its measured place. One Ge atom's nearest Na in the measured crystal lies at 2.93 Å, and in the relaxed one those two lie 3.05 Å apart. One Ge atom's nearest Ge in the measured crystal lies at 2.63 Å, and in the relaxed one those two lie 2.54 Å apart. Either the calculation or the measurement may be at fault, since published coordinates are often much less sure than the cell."], "notes_on_the_results": {"notes": ["Relaxed NaGe₃P₃: space group Pmc2_1, 14 atoms in the primitive cell, 22.74 Å³ per atom, 3.48 g/cm³", "Neighbours: Na has 5 P (2 at 2.98 and 3 at 3.14 Å) and 1 Ge at 3.05 Å. Ge1 has 2 P at 2.40 Å, 1 Ge at 2.54 Å and 1 Na at 3.05 Å. Ge2 has 3 P (1 at 2.36 and 2 at 2.38 Å) and 1 Ge at 2.54 Å [GeP₃, with angles of 98 and 99°]. Ge3 has 4 P (1 at 2.32 and 3 at 2.33 Å) [GeP₄ tetrahedron, angles 102 to 115°]. P1 has 3 Ge (2 at 2.33 and 1 at 2.36 Å) and 1 Na at 3.14 Å. P2 and P3 have 3 Ge at 2.32 to 2.40 Å and 2 Na at 2.98 to 3.14 Å. The shortest Na–Na distance is 3.61 Å.", "Formation energy: −0.173 eV per atom, from bcc Na (space group Im-3m), Ge (space group Fd-3m) and black P (space group Cmce; measured enthalpies usually start from red P or else from white P, which lies higher).", "Magnetism: no moments survive from a start with parallel spins.", "Band gap (AM05): 1.13 eV, indirect, from the zone-boundary point k = (0, 0.5, 0) to the zone-boundary point k = (0.5, 0, 0). The least direct gap is 1.45 eV, at a point near k = (0, 0, 0.39). Here k is in the reciprocal axes of the conventional cell."]}, "run_times": {"this_calculation": ["VASP, AM05 single point, 2 runs (14 atoms): 29 s (16 k-points, spin-polarised, light settings) and 75 s (72 k-points) on 16 vCPUs (AMD EPYC).", "The learned potential PET-OMat, finite-difference Hessian to precondition DFT's relaxation (14 atoms): 9 s on 4 vCPUs (AMD EPYC).", "VASP, AM05 relaxation (14 atoms, 16 k-points, 3 steps): 62 s on 16 vCPUs (AMD EPYC).", "VASP, AM05 single point with band energies (14 atoms, 32 k-points, bands at 105 k-points): 2.5 min on 16 vCPUs (AMD EPYC).", "Together these used 85 vCPU-minutes."]}}